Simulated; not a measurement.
{"formula": "Ca2Sn3O8", "space_group": "P6_3mc", "property": "effective masses", "method": {"name": "r²SCAN without spin–orbit coupling or phonons, as the bare bands' conductivity masses, averaged over each edge's carriers at 300 K", "program": "The DFT code and BoltzTraP2 26.3.1", "known_error": "We have no test on bands as narrow as its holes', whose masses depend strongly on the functional, and whose real carriers often hop as small polarons, while in our tests the electrons' masses of 12 semiconductors were 8% off HSE06's."}, "notes": ["A carrier's mass is the harmonic mean over directions.", "The distance to the next band is the least at one k-point, among the states within 0.1 eV of the edge.", "Coordinates of k are in the reciprocal axes of the conventional cell.", "The remaining notes are on the crystal's structure and ground state.", "The gap in r²SCAN is typically 20 to 30% too narrow, by our tests."], "caution": "Some of these results are doubtful; see the notes after them.", "values": {"electron_mass_mₑ": 0.37, "electron_masses_by_direction_mₑ": {"in the ab plane": 0.33, "along c": 0.48}, "electron_density_of_states_mass_mₑ": 0.37, "effective_density_of_conduction_states_at_300_K_per_cm3": 5.6e+18, "conduction_bottom_at": "Γ", "distance_to_the_next_conduction_band_eV": 1.04, "hole_mass_mₑ": 21, "hole_masses_by_direction_mₑ": {"in the ab plane": 37, "along c": 11}, "hole_density_of_states_mass_mₑ": 26, "effective_density_of_valence_states_at_300_K_per_cm3": 3.3e+21, "valence_top_at": "near k = (0.29, 0.19, 0)", "distance_to_the_next_valence_band_eV": 0.0}, "structure": {"cell": {"a": 6.391, "c": 10.432}, "sites": [["Ca", "2b", "1/3", "2/3", 0], ["Ca", "2b", "1/3", "2/3", 0.3845], ["Sn", "6c", 0.1643, 0.8357, 0.6693], ["O", "2a", 0, 0, 0.065], ["O", "2b", "1/3", "2/3", 0.7772], ["O", "6c", 0.161, 0.839, 0.2626], ["O", "6c", 0.4765, 0.5235, 0.5597]], "relaxed_in": "r²SCAN", "starting_structure": "a calculated one from the Alexandria database"}, "ground_state": {"method": "r²SCAN", "program": "dft", "energy_above_hull_meV_per_atom": 81, "magnetic_order": "none"}, "notes_on_the_results": {"notes": ["HSE06 puts the valence top at M, so the holes' masses may differ from these.", "The remaining notes are on the crystal's structure and ground state.", "Another structure of this formula, one from the Materials Project in space group C2/m, lies 65 meV per atom below the crystal."]}, "run_times": {"this_property": ["r²SCAN single point with band energies, 5 runs (26 atoms, 48 k-points): from 24 s (bands at 24 k-points) to 83 s (bands at 320 k-points) on 16 vCPUs (AMD EPYC), summing to 3.9 min.", "r²SCAN single point with band energies, 2 runs (26 atoms, 48 k-points): 20 s (bands at 1 k-point) and 21 s (bands at 3 k-points) on 4 vCPUs (AMD EPYC).", "BoltzTraP2, band interpolation and Boltzmann transport (26 atoms, 9 bands, 188 irreducible k-points): 13 s on 4 vCPUs (AMD EPYC).", "Together these used 67 vCPU-minutes."]}}